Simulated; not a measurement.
{"formula": "VRhIr6", "space_group": "P4/mmm", "property": "Mössbauer parameters", "of": {"nucleus": "193Ir"}, "method": {"name": "r²SCAN", "program": "dft", "known_error": "These runs use's own PAW data, which differ from the ground state's."}, "notes": ["Spin–orbit coupling is left out, which can move the gradients at and beside Ir. In our tests it moved some heavy elements' by next to nothing, and Bi's in Bi₂Se₃ by over half."], "caution": "Some of these results are doubtful; see the notes after them.", "values": {"sites": {"Ir1": {"isomer_shift_mm_per_s": 0.73, "quadrupole_splitting_mm_per_s": -1.26, "Vzz_1e21_V_per_m2": -8.2, "asymmetry": 0, "Vzz_axis": "along c"}, "Ir2": {"isomer_shift_mm_per_s": 0.22, "quadrupole_splitting_mm_per_s": 0.34, "Vzz_1e21_V_per_m2": 2.23, "asymmetry": 0, "Vzz_axis": "along c"}, "Ir3": {"isomer_shift_mm_per_s": 0.52, "quadrupole_splitting_mm_per_s": -0.35, "Vzz_1e21_V_per_m2": -2.24, "asymmetry": 0.14, "Vzz_axis": "at right angles to c"}}, "mean_isomer_shift_mm_per_s": 0.5}, "structure": {"cell": {"a": 3.821, "c": 7.643}, "sites": [["V", "1a", 0, 0, 0], ["Rh", "1b", 0, 0, 0.5], ["Ir", "1c", 0.5, 0.5, 0], ["Ir", "1d", 0.5, 0.5, 0.5], ["Ir", "4i", 0, 0.5, 0.2454]], "relaxed_in": "r²SCAN", "starting_structure": "a calculated one from the Alexandria database"}, "ground_state": {"method": "r²SCAN", "program": "dft", "energy_above_hull_meV_per_atom": 25, "magnetic_order": "none"}, "notes_on_the_results": {"notes": ["The parameters are for atoms at rest. Velocities are for the γ ray of 73 keV. The splitting has the sign of eQVzz, for the ground level's tabulated quadrupole moment Q of +751 mb (Stone, IAEA, INDC(NDS)-0833, 2021). A site's number counts its element's sites in the structure's order.", "At Ir2, a coarser mesh of k-points changes the quadrupole splitting by 0.03 mm/s.", "At Ir3, a coarser mesh of k-points changes the quadrupole splitting by 0.02 mm/s.", "By Löwdin's projections in the DFT code, Ir1's d orbitals hold 7.86 electrons, and dxy + dx²−y² − (dxz + dyz)/2 − dz² is +0.05, with z along the axis of Vzz; Ir2's d orbitals hold 7.90 electrons, and dxy + dx²−y² − (dxz + dyz)/2 − dz² is +0.02, with z along the axis of Vzz; Ir3's d orbitals hold 7.87 electrons, and dxy + dx²−y² − (dxz + dyz)/2 − dz² is +0.04, with z along the axis of Vzz. These counts move charge from anions to cations, so they compare only between sites with like neighbours, and to about 0.03 electron. A positive imbalance makes Vzz more positive, but uneven p orbitals, which aren't counted, often outweigh it.", "The isomer shift is against Ir metal, from the density at the nucleus by a straight line that is fitted to the measured shifts of 7 sites. So few sites make the known error itself unsure, and five of them are complex ions, which we calculated in salts of our own choice."]}, "run_times": {"this_property": ["r²SCAN single point with electric field gradients (8 atoms, 3,584 k-points): 94 s on 4 vCPUs (Intel Xeon).", "r²SCAN single point with electric field gradients on a coarser k-mesh as a check (8 atoms, 1,690 k-points): 58 s on 4 vCPUs (Intel Xeon).", "r²SCAN single point (8 atoms, 810 k-points): 25 s on 4 vCPUs (AMD EPYC).", "Together these used 12 vCPU-minutes."]}}